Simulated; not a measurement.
{"formula": "Sr3Au2Al3", "space_group": "Cmcm", "property": "optical response and colour of a metal", "method": {"name": "r²SCAN", "program": "dft", "known_error": "In our tests on 21 metals, its reflectance near 633 nm missed the measured one by 4 percentage points in the median, but by 19 to 28 in copper, TiN and AuAl₂, and in an earlier test by 38 in VN."}, "notes": ["The spectrum is that of independent particles, without local fields or spin–orbit coupling. The free electrons' damping isn't calculated, but taken as 0.1 eV. The transitions between bands are smeared by 0.1 eV, and their lifetimes, which would smooth peaks and dips, are left out.", "A reflectance is a flat surface's at normal incidence, and the colour is that of its mirror reflection in daylight. They and ε are means over polarisations. The film is free-standing and has that mean ε, and the sunlight is AM1.5G. The sphere is far smaller than the wavelength, and a value for a range is a mean over photon energy.", "r²SCAN puts the filled d bands of Au too high, so any transitions from them begin too low, in a true metal by some tenths of an eV.", "The lowest plasmon is taken as the first energy at which ε₁ rises through zero with an ε₂ under 2, or under 5 if that zero is sharp. The strongest peak of energy loss can lie far higher. Over 8 eV ε₁ often grazes zero, so the plasmon can be many eV wide, and another zero could have counted. Its energy hasn't been tested against measurement."], "structure": {"cell": {"a": 4.463, "b": 11.648, "c": 16.485}, "sites": [["Sr", "4c", 0, 0.151, 0.25], ["Sr", "8f", 0, 0.452, 0.1076], ["Au", "8f", 0, 0.2622, 0.612], ["Al", "4c", 0, 0.8512, 0.25], ["Al", "8f", 0, 0.1807, 0.0352]], "relaxed_in": "r²SCAN", "starting_structure": "a calculated one from the Alexandria database"}, "values": {"unscreened_plasma_energy_of_free_electrons_eV": 3.36, "least_unscreened_plasma_energy_over_polarisations_eV": 2.41, "polarisation_of_plasmon_and_onset": "along a", "lowest_plasmon_eV": 9.76, "interband_onset_eV": null, "reflectance_percent": {"450 nm": 46, "550 nm": 47, "633 nm": 55, "650 nm": 55}, "permittivity_at_633_nm": {"ε1": -4.2, "ε2": 11}, "interband_ε2": {"0.5 eV": 69, "0.75 eV": 42, "1 eV": 30, "1.25 eV": 21, "1.5 eV": 16, "2 eV": 10, "3 eV": 8.7, "5 eV": 3.4}, "plasmonic_quality_−ε1/ε2_at_633_nm": 0.4, "colour_CIELAB": {"L*": 75, "a*": 3, "b*": 2, "C*": 4}, "sunlight_absorbed_by_an_opaque_piece_percent": 41, "daylight_through_a_10_nm_film_percent": 39, "width_of_hyperbolic_range_eV": 0.0, "absorption_of_a_small_sphere_in_water_um2_per_um3": {"400 to 700 nm": 26, "700 to 1350 nm": 7.0}, "mean_interband_ε2_from_800_to_2500_nm": 32}, "ground_state": {"method": "r²SCAN", "program": "dft", "energy_above_hull_meV_per_atom": 39, "magnetic_order": "none"}, "notes_on_the_results": {"notes": ["The free electrons' plasma energy is 3.36 eV (3.9 along a, 2.4 along b and 3.6 along c). The plasmon is given for light polarised along a, where the crystal conducts best. That polarisation's ε₁ first rises through zero at 2.32 eV, but with an ε₂ of 8.7 that is too damped to count as a plasmon. The lowest zero that is sharp, or has little loss, is the plasmon at 9.76 eV.", "For light polarised along a, the ε₂ of the transitions between bands is already over 1 at 0.3 eV, the lowest energy that is looked at, so no onset is given. A clear window, in which it stays under 1 just above the plasmon, is looked for only where the plasmon lies under 5 eV.", "At 633 nm, by axis, ε is −6.2 + 10i along a, 0.13 + 12i along b and −6.6 + 9.6i along c. Depending on the polarisation, it reflects 58% along a, 45% along b and 60% along c, a contrast of 15 points.", "The absorption of a small sphere of it in water has no strong, clear peak between 0.5 and 5 eV, but rises to 97 μm² per μm³ by 5 eV. The sphere's plasmon needs ε₁ near −3.5 and a small ε₂.", "From 4.81 eV to 5.40 eV, ε₁ is negative for one polarisation and positive for another, and that is the widest of several such stretches. But to count as hyperbolic it has to be larger in size than ε₂ in both, and no such range is 0.05 eV wide. Within that stretch it comes nearest at 5.16 eV, where ε is −0.19 + 3.1i along a, 1.1 + 3.8i along b and −2.1 + 3.5i along c."]}, "run_times": {"this_property": ["r²SCAN single point with independent-particle optics (16 atoms, 160 k-points, 40-point k-mesh for the optics, 227 bands, k·p interpolation between the k-points): 55 s on 16 vCPUs (AMD EPYC)."]}}